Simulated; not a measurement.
{"formula": "Mg2Au6ZnAl", "space_group": "P-1", "property": "Bader charges", "method": {"name": "r²SCAN, with Bader's analysis of the density", "program": "our DFT code", "known_error": "In our tests on over 100 crystals, our DFT code's and VASP's mean charges of an element differed by 0.01 e in the median, and by about 0.3 e at most, in perchlorates, where our DFT code's match a calculation with all the electrons."}, "notes": ["Sites are numbered by element in the order of the structure's list, and are given only where an element's atoms differ by 0.05 e or more.", "A Bader charge is not an oxidation state: in a salt it's usually smaller, and in an alloy it also counts how the atoms share the space.", "Our own script averages the atoms' charges, and gives any maximum of the density on a bond between two like atoms of a non-metal or metalloid to those atoms.", "Electrons between the atoms, as in an electride, count as an atom's unless the density has a maximum there.", "The values leave out spin–orbit coupling."], "values": {"mean_charges_e": {"Mg": 1.63, "Au": -0.9, "Zn": 0.33, "Al": 1.83}, "charges_of_unlike_sites_e": {"Au1": -1.05, "Au2": -0.71, "Au3": -0.95}, "mean_basin_volumes_Å3": {"Mg": 5.5, "Au": 22.8, "Zn": 14.0, "Al": 7.5}}, "structure": {"cell": {"a": 4.823, "b": 5.132, "c": 7.346, "alpha": 72.26, "beta": 78.14, "gamma": 84.34}, "sites": [["Mg", "2i", 0.0535, 0.3882, 0.2134], ["Au", "2i", 0.0532, 0.7902, 0.3874], ["Au", "2i", 0.4398, 0.8867, 0.7037], ["Au", "2i", 0.4385, 0.3064, 0.8964], ["Zn", "1a", 0, 0, 0], ["Al", "1h", 0.5, 0.5, 0.5]], "relaxed_in": "r²SCAN", "starting_structure": "a calculated one from the Alexandria database"}, "ground_state": {"method": "r²SCAN", "program": "our DFT code", "energy_above_hull_meV_per_atom": 64, "magnetic_order": "none"}, "run_times": {"this_property": ["Our DFT code, r²SCAN single point with Bader charges (10 atoms, 540 k-points): 23 s on 16 vCPUs (AMD EPYC)."]}}